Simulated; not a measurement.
{"formula": "MgMnAsO6", "space_group": "P-31c", "property": "plasma frequency and Fermi velocity", "method": {"name": "r²SCAN+U (U = 1.7 eV on Mn)", "program": "The DFT code and BoltzTraP2 26.3.1", "known_error": "In our tests on 28 metals, its plasma frequencies missed the measured ones by 13% in the median and were mostly too high, most of all in the magnets Fe and FeSn, at 1.7 and 2.6 times the measured."}, "notes": ["BoltzTraP2 interpolated the bands from 390 irreducible k-points. The sums over the Fermi surface are at 300 K, without spin–orbit coupling. The plasma frequency is Drude's, unscreened. All electrons are taken to have one mean free path λ, which isn't calculated. Correlations that make electrons heavier are left out.", "These figures depend on the U, and this method can leave a real Mott insulator metallic.", "These are the figures of the magnetic order that is given, and can change much with that order.", "The remaining notes are on the crystal's structure and ground state.", "r²SCAN+U can choose the wrong magnetic order, or give one to a crystal that really has none."], "caution": "The crystal's structure or ground state is in some doubt; see the notes after the results.", "values": {"plasma_frequency_eV": 1.47, "rms_fermi_velocity_1e5_m_per_s": 1.53, "resistivity_times_mean_free_path_1e-16_ohm_m2": 38.8, "lowest_plasma_frequency_eV": 0.92, "highest_plasma_frequency_eV": 2.19, "resistivity_times_mean_free_path_along_best_axis_1e-16_ohm_m2": 18.3, "resistivity_times_mean_free_path_along_worst_axis_1e-16_ohm_m2": 87.9, "spin_polarisation_of_current_percent": 100}, "structure": {"cell": {"a": 4.84, "c": 8.797}, "sites": [["Mg", "2b", 0, 0, 0], ["Mn", "2c", "1/3", "2/3", 0.25], ["As", "2d", "2/3", "1/3", 0.25], ["O", "12i", 0.0092, 0.3625, 0.6361]], "relaxed_in": "r²SCAN+U (U = 1.7 eV on Mn)", "starting_structure": "a calculated one from the Alexandria database"}, "ground_state": {"method": "r²SCAN+U", "program": "dft", "energy_above_hull_meV_per_atom": 100, "magnetic_order": "ferromagnetic"}, "notes_on_the_results": {"notes": ["The plasma frequency is 0.92 eV in the ab plane and 2.19 along c, with a root mean square of 1.47.", "The resistivity times λ is 87.9 × 10⁻¹⁶ Ω m² in the ab plane and 18.3 along c, with a harmonic mean of 38.8.", "The mean plasma frequency is 1.47 eV for the majority spin and 0.00 eV for the minority spin, which add in squares. In these sums the two spins have 0.35 and 0.00 states per eV and atom. With one relaxation time, the current's spin polarisation is 100%, in favour of the majority spin.", "The remaining notes are on the crystal's structure and ground state.", "The crystal comes out as a metal with its U, which suits insulators: a U favours moments, and an order of charges or orbitals that would open a gap can be missed."]}, "run_times": {"this_property": ["r²SCAN+U single point with band energies, 5 runs (18 atoms, 600 k-points, spin-polarised): from 33 s (bands at 168 k-points) to 40 s (bands at 320 k-points) on 16 vCPUs (AMD EPYC), summing to 3.0 min.", "BoltzTraP2, band interpolation and Boltzmann transport, 3 runs (18 atoms, 6 bands): from 5 s (72 irreducible k-points) to 6 s (390 irreducible k-points) on 4 vCPUs (AMD EPYC), summing to 16 s.", "Together these used 49 vCPU-minutes."]}}